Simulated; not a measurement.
{"formula": "Nb3SeBr3Cl4", "space_group": "P3m1", "property": "effective masses", "method": {"name": "r²SCAN+rVV10 without spin–orbit coupling or phonons, as the bare bands' conductivity masses, averaged over each edge's carriers at 300 K", "program": "The DFT code and BoltzTraP2 26.3.1"}, "notes": ["A carrier's mass is the harmonic mean over directions.", "The distance to the next band is the least at one k-point, among the states within 0.1 eV of the edge."], "caution": "Some of these results are doubtful; see the notes after them.", "structure": {"cell": {"a": 6.987, "c": 6.278}, "sites": [["Nb", "3d", 0.1367, 0.8633, 0], ["Se", "1a", 0, 0, 0.3], ["Br", "3d", 0.5022, 0.4978, 0.2331], ["Cl", "1b", "1/3", "2/3", 0.7935], ["Cl", "3d", 0.8334, 0.1666, 0.7525]], "relaxed_in": "r²SCAN+rVV10", "starting_structure": "a calculated one from the Open Quantum Materials Database"}, "values": {"electron_mass_mₑ": 3.2, "electron_masses_by_direction_mₑ": {"in the ab plane": 5.9, "along c": 1.7}, "electron_density_of_states_mass_mₑ": 5.9, "effective_density_of_conduction_states_at_300_K_per_cm3": 3.6e+20, "conduction_bottom_at": "M", "distance_to_the_next_conduction_band_eV": 0.66, "hole_mass_mₑ": 9.4, "hole_masses_by_direction_mₑ": {"in the ab plane": 8.8, "along c": 11}, "hole_density_of_states_mass_mₑ": 12, "effective_density_of_valence_states_at_300_K_per_cm3": 1e+21, "valence_top_at": "M", "distance_to_the_next_valence_band_eV": 0.0}, "ground_state": {"method": "r²SCAN+rVV10", "program": "dft", "energy_above_hull_meV_per_atom": 3, "magnetic_order": "none"}, "notes_on_the_results": {"notes": ["The gap of these bands, 0.99 eV, is well under HSE06's with spin–orbit coupling, 1.67, so their edges may be other states than the real ones, or have other shapes.", "The remaining notes are on the crystal's structure and ground state.", "At its size, the gap in r²SCAN+rVV10 is typically 20 to 40% too narrow, by our tests, and can be under half the real one."], "on_the_method": {"known_error": "We have no test on bands as narrow as its electrons' and holes', whose masses depend strongly on the functional, and whose real carriers often hop as small polarons."}}, "run_times": {"this_property": ["r²SCAN+rVV10 single point with band energies (11 atoms, 48 k-points, bands at 31 k-points): 28 s on 4 vCPUs (Intel Xeon).", "r²SCAN+rVV10 single point with band energies, 3 runs (11 atoms, 48 k-points): from 9 s (bands at 125 k-points) to 28 s (bands at 320 k-points) on 16 vCPUs, summing to 52 s.", "BoltzTraP2, band interpolation and Boltzmann transport (11 atoms, 3 bands, 128 irreducible k-points): 3 s on 4 vCPUs (AMD EPYC).", "Together these used 16 vCPU-minutes."]}}